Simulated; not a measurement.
{"material": "amorphous Si₆₄B₃₀Ge₆ oxide", "nominal_atomic_percent": {"B": 10.53, "Ge": 2.11, "O": 64.91, "Si": 22.46}, "how_its_cells_were_made": "The learned potential PET-MAD-S 1.6 cooled 6 melts of about 98 atoms (starting temperature 4400 to 4500 K) at 120 K/ps, with its pressure corrected to DFT's, to 45% of their starting temperature, and then to 300 K in a few ps. VASP, in r²SCAN+rVV10 without spin, then relaxed each glass's atoms and volume at 0 K. Springs kept the hot anions from pairing. So fast a quench leaves more disorder than a real glass has, and the composition may really crystallise or unmix.", "caution": "Some of these results are doubtful; see the notes after them.", "cells": 6, "density": {"method": "The volume that VASP's r²SCAN+rVV10 gave after the learned potential's quench.", "known_error": "It was 4% from the measured density (root mean square) in 45 oxide glasses and dense films.", "caution": "Some of these results are doubtful; see the notes after them.", "g_per_cm3": 2.18, "notes_on_the_results": {"caution": ["In cells 2 and 6, 10 to 11% of the volume lies over 2.2 Å from any atom, where another cell of this glass has 3%. Such holes can put the density, the conductivity and the dielectric constants far under a dense film's."]}}, "thermal_conductivity": {"method": "Calculated by the harmonic theory of Allen and Feldman, in r²SCAN+rVV10 without spin, by our plane-wave PAW DFT code. That relaxed each cell's atoms again at its volume, to 0.003 eV/Å, and found its force constants by perturbation theory, at 500 eV and Γ. They were interpolated to 4×4×4 wavevectors, with the long-ranged forces of the Born charges. A mode's diffusivity sums its couplings to the others by the heat flux, and we gave that sum's delta function a Gaussian's standard deviation of 1.6 to 1.7 meV, which is four spacings of the lower half of the modes. The modes have Bose–Einstein statistics, and the structure is frozen at every temperature. Anharmonicity, the long free paths of sound waves, any electrons' heat and a film's interfaces are left out.", "known_error": "It usually reads low, and it failed its check on films. For about 55 bulk oxide glasses at room temperature, it gave a median 0.8 of the measured value, and 0.65 to 1.1 for eight in ten. About a quarter of those were measured as diffusivities, which we multiplied by our own heat capacities. For 19 oxide and nitride films the median was 0.8 too, but that range was 0.5 to 1.6, and it predicted the changes between one laboratory's films no better than assuming none. In–Zn and In–Ga–Zn oxides read 0.45 to 0.75, and no oxide of Hf or Zr could be checked. Other temperatures are nearly unchecked, and the cold values can be much lower still, as Si₃N₄'s was at 100 K.", "numerical_tests": "In tests on three to fourteen oxide cells each, other k-points, a higher cutoff or HSE06 moved the value at 300 K by under 2%. Twice the atoms moved Al₂O₃'s by 2%, and SiO₂'s by −1 ± 8%. VASP's force constants, with our own sum, agreed within 3% in two cells.", "cautions": ["Some of these results are doubtful; see the notes after them."], "at_300_k_w_per_m_k": 0.712, "its_standard_error_over_the_cells": 0.01, "by_cell_at_300_k_w_per_m_k": {"1": 0.741, "2": 0.711, "3": 0.706, "4": 0.713, "5": 0.735, "6": 0.665}, "thermal_diffusivity_at_300_k_mm2_per_s": 0.443, "by_temperature_w_per_m_k": {"100 K": 0.374, "150 K": 0.503, "200 K": 0.593, "250 K": 0.66, "300 K": 0.712, "400 K": 0.786, "500 K": 0.835, "600 K": 0.868}, "notes_on_the_results": {"cautions": ["In cell 4, some interpolated modes away from Γ are imaginary, and are left out."]}}, "minimum_thermal_conductivity": {"method": "Cahill and Pohl's formula, for comparison, with the speeds of sound from Voigt's averages of VASP's r²SCAN+rVV10 elastic constants. For those a learned potential proposed how the ions follow a strain.", "known_error": "For about 75 oxides and nitrides, the value at 300 K was a median 1.0 times the measured one, and 0.7 to 1.6 for eight in ten. Such cells' Young's moduli average about a fifth under the measured ones, so the speeds are probably a tenth low.", "longitudinal_and_transverse_speeds_km_per_s": [5.22, 3.03], "at_300_k_w_per_m_k": 0.93, "at_high_temperature_w_per_m_k": 1.0}, "thermodynamics": {"method": "Our harmonic sums over the same r²SCAN+rVV10 modes of our DFT code, at constant volume.", "known_error": "They weren't checked against measurements. They leave out anharmonicity, expansion, the glass transition and the configurational entropy.", "heat_capacity_j_per_g_k": {"100 K": 0.275, "150 K": 0.418, "200 K": 0.541, "250 K": 0.647, "300 K": 0.738, "400 K": 0.881, "500 K": 0.982, "600 K": 1.05}, "vibrational_entropy_at_300_k_j_per_k_and_mole_of_atoms": 14.2, "zero_point_energy_mev_per_atom": 110.0}, "vibrations": {"method": "Our sums over the same harmonic r²SCAN+rVV10 modes and Allen–Feldman diffusivities of our DFT code, with the cells pooled. A participation ratio is 1 where all atoms share a mode's energy equally.", "known_error": "They weren't checked against measurements. In four cells of various glasses, VASP's wavenumbers agreed within about 5 cm⁻¹ (root mean square). So small a cell describes the lowest band poorly, and overstates a localised mode's participation ratio.", "columns": ["per cent of the modes", "their mean diffusivity in mm²/s", "per cent of the conductivity at 300 K", "their mean participation ratio at Γ", "per cent of the infrared intensity at Γ, by the Born charges of every cell"], "by_wavenumber_per_cm": {"0 to 100": [7.4, 0.778, 22.6, 0.44, 0.0], "100 to 200": [11.0, 0.641, 26.7, 0.46, 0.2], "200 to 300": [10.6, 0.498, 18.6, 0.42, 0.8], "300 to 400": [11.3, 0.371, 13.3, 0.44, 3.0], "400 to 500": [10.1, 0.28, 7.8, 0.41, 6.4], "500 to 600": [5.7, 0.224, 2.9, 0.35, 2.7], "600 to 700": [7.1, 0.225, 2.9, 0.25, 3.4], "700 to 800": [6.0, 0.25, 2.3, 0.29, 2.9], "800 to 900": [5.4, 0.129, 0.8, 0.2, 5.9], "900 to 1000": [4.8, 0.098, 0.4, 0.15, 9.8], "1000 to 1100": [6.3, 0.157, 0.6, 0.14, 22.5], "1100 to 1200": [6.0, 0.217, 0.6, 0.16, 15.1], "1200 to 1300": [1.9, 0.096, 0.1, 0.08, 2.9], "1300 to 1400": [3.9, 0.244, 0.2, 0.09, 18.9], "1400 to 1500": [2.2, 0.261, 0.1, 0.08, 4.6], "1500 to 1600": [0.1, 0.035, 0.0, 0.03, 0.2], "1600 to 1700": [0.1, 0.047, 0.0, 0.02, 0.5], "2000 to 2100": [0.1, 0.013, 0.0, 0.02, 0.2]}}, "dielectric_response": {"method": "Perturbation theory in r²SCAN+rVV10 by our DFT code, on a shifted 2×2×2 mesh, with the ions' part from the harmonic modes at Γ. One soft mode can dominate that part in a cell, so these are medians over every cell.", "known_error": "These weren't themselves checked against measurements. In 356 oxide cells both constants were a median 2% above those of a method in VASP, whose static constant erred by about 25% against measured oxides. That one was 1.6 to 1.8 times too high for five of nine films with much La or Zr, and only 0.4 to 0.6 of the four highest measured constants, those of Nb₂O₅, SrTa₂O₆, LaLuO₃ and a bismuth borate.", "electronic_dielectric_constant": 2.12, "static_dielectric_constant": 3.68, "mean_born_charges_e": {"B": 2.2, "Ge": 3.2, "O": -1.58, "Si": 3.22}}, "notes_on_the_results": {"caution": ["In these cells, as last relaxed in r²SCAN+rVV10 by our DFT code, boron has only two neighbours within 2 Å at 1 of 62 sites. The learned potential's fast quench often leaves such atoms, which a real glass needn't have. In r²SCAN+rVV10, cells with them typically have a harmonic mode at 1,800 to 2,100 cm⁻¹, which cells without them lack."]}, "run_times": ["r²SCAN+rVV10 relaxation, perturbation theory with a field and Allen–Feldman sums in our DFT code, 6 runs (97 to 102 atoms): 393 to 635 s each on 16 vCPUs (AMD EPYC)."]}